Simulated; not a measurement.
{"material": "A free film of monoclinic (P2₁/c) Hf0.5Zr0.5O2 with (-111) faces, 5 layers of cations thick, in a 2×1 cell, at its crystal's own lattice, bare", "series": ["A free film of monoclinic (P2₁/c) Hf0.5Zr0.5O2 with (-111) faces, 5 layers of cations thick, at its crystal's own lattice, bare. What changes is the cell, in which a larger one allows more reconstructions.", "A free film of a compound in the phase monoclinic (P2₁/c) with (-111) faces, 5 layers of cations thick, in a 2×1 cell, at its crystal's own lattice, bare. What changes is the compound.", "A free film of monoclinic (P2₁/c) Hf0.5Zr0.5O2 with (-111) faces, in a 2×1 cell, at its crystal's own lattice, bare. What changes is the thickness."], "method": "Plane-wave PAW DFT in VASP 6.6.1, with static nuclei and a 600 eV cutoff, on a neutral periodic film of Zr20Hf20O80 with 14 Å of vacuum and a dipole correction. It was cut from the crystal's r²SCAN+rVV10 structure (indexed on a cell of 5.107, 5.209 and 5.268 Å at 90.0°, 99.2° and 90.0°), with a face of 13.452 × 7.295 Å at 63.6°. Hf and Zr fill alternate planes, which cross the film. Energies are on a 1×1 k-mesh that is shifted off Γ. Levels are on a 1×2 one with Γ, which can miss a band's edge, and so are HSE06's energies, as differences from r²SCAN+rVV10's. One-shot HSE06 is HSE06's energy and levels on r²SCAN+rVV10's orbitals, without self-consistency. There is no vibrational energy, substrate or electrode. The learned potential PET-MAD, with an electrostatic term of ours, relaxed 814 arrangements of a face on 1 cut between the layers of cations, with the inside held, and then 14 whole films. With its steps, r²SCAN+rVV10 relaxed 1 structure. No larger cell was searched, and no other phase unless the film fell into it. Every atom was free, with no symmetry. The other functionals' values are single points on that structure and on its crystal's. By our own marks, a film keeps its phase if at most a twentieth of its middle layers' bonds break, as few are new, and as vectors they lie within 0.42 Å of the crystal's on average. A bond that moves by over 1.2 Å counts as broken.", "known_errors": ["r²SCAN+rVV10's bare surface energies, as means over Wulff shapes, against 17 measured on oxides, nearly all by calorimetry on powders: 28% off on average (our mark is 25%), and 7 are too large in size; the changes between them are 79% off (mark 50%), and 37 of 49 go the right way. This missed our marks. The measurements disagree too: monoclinic ZrO2 has 3.45 J/m² by its heat of solution (Radha et al., 2009), and 1.93 by that of adsorbing water (Drazin and Castro, 2015).", "r²SCAN+rVV10's shifts of the outer atoms, against 18 from diffraction on TiO2, Al2O3, MgO and ZnO: 64% off on average (our mark is 40%), and 12 are too large in size; 16 of 18 have the right sign. This missed our marks.", "The crystals' ionisation energies in HSE06, one-shot or self-consistent, against 9 from photoemission on oxides and GaN: 7% off on average (our mark is 10%), and 3 are too large in size; the changes between them are 71% off (mark 50%), and 24 of 27 go the right way. This missed our marks.", "A search with twice the effort, from another seed, found a lower form, by over 0.02 J/m², in 0 of 40 bare films that keep their phase. The largest gain was 0.00 J/m², or 0% of their mean surface energy.", "The records give the forms so found, but a film with no such start may have missed as much.", "In PBEsol, Quantum ESPRESSO's energies for each area differ from VASP's by 1.1% on average, in 82 of our bare films.", "On average over the 306 of our bare Hf0.5Zr0.5O2 films that had both, one-shot HSE06 differs from self-consistent HSE06 by 0.2% in the energy for each area, +0.05 eV (+0.6%) in the ionisation energy and +0.13 eV (+2.4%) in the gap."], "thickness_at_the_crystal's_density_nm": 1.57, "r²SCAN+rVV10_phase": "Of the 100 bonds that its middle has as cut, it has broken 0, and it has made 0 new. As vectors they lie 0.03 Å from the crystal's. The coordination there is 6.7. So it keeps its phase.", "energies": {"about": "The film's energy over that of its crystal, for the area of its two faces, so it's their mean.", "surface_energy_J_per_m2": {"r²SCAN+rVV10": 1.429, "r²SCAN": 1.197, "PBEsol": 1.128, "LDA": 1.343, "one-shot HSE06": 1.083, "spread_as_percent_of_the_main_value": 24}, "the_compound's_usual_phase": "monoclinic (P2₁/c)", "the_film's_energy_over_that_phase's_crystal_meV_per_cation": {"r²SCAN+rVV10": 392.3, "r²SCAN": 328.5, "PBEsol": 309.5, "LDA": 368.5, "one-shot HSE06": 297.3}}, "r²SCAN+rVV10_stress": {"about": "The film's stress beyond its crystal's, as the mean of its two faces. It's positive where a face would shrink, and x is along the cell's first axis.", "surface_stress_N_per_m": {"xx": 3.76, "yy": 2.3, "xy": 0.13}}, "levels_eV": {"the_top's_vacuum_over_the_bottom's": {"r²SCAN+rVV10": 0.0, "r²SCAN": 0.0, "PBEsol": 0.0, "LDA": 0.0}, "about_the_edges": "Against the vacuum beside each face. The film's own edges are its last filled and first empty levels, wherever in the film they lie. The crystal's edges are those of the bulk, placed by the mean potential at the middle layers' cations, so they leave out surface states and confinement.", "the_film's_own_edges": {"r²SCAN+rVV10": {"top": {"ionisation_energy": 6.83, "electron_affinity": 2.85}, "bottom": {"ionisation_energy": 6.83, "electron_affinity": 2.85}, "gap": 3.98}, "one-shot HSE06": {"top": {"ionisation_energy": 7.58, "electron_affinity": 2.4}, "bottom": {"ionisation_energy": 7.59, "electron_affinity": 2.4}, "gap": 5.18}}, "the_crystal's_edges": {"r²SCAN+rVV10": {"top": {"ionisation_energy": 7.21, "electron_affinity": 2.94}, "bottom": {"ionisation_energy": 7.21, "electron_affinity": 2.94}, "gap": 4.27}, "one-shot HSE06": {"top": {"ionisation_energy": 7.94, "electron_affinity": 2.5}, "bottom": {"ionisation_energy": 7.94, "electron_affinity": 2.5}, "gap": 5.45}}}, "r²SCAN+rVV10_structure": {"about": "Coordinations are Hoppe's effective ones, with their weighted bond lengths. An anion's charge is Bader's, with its hydrogens'. A face's anions are those down to 1.2 Å under its outer layer of cations.", "space_group_within_0.05_A": "P1", "its_cut_leaves_two_like_faces": true, "the_crystal": {"coordination": 6.7, "bond_A": 2.134, "bader_charge_e": 2.67, "anions": ["8 O on 3 cations at 2.09 Å, -1.31 e", "8 O on 4 cations at 2.20 Å, -1.36 e"]}, "layers_of_cations_from_the_top": {"coordination": [5.8, 6.8, 6.7, 6.8, 5.8], "bond_A": [2.114, 2.135, 2.133, 2.134, 2.115], "bader_charge_e": [2.63, 2.67, 2.67, 2.67, 2.63]}, "spacings_between_them_A": [3.166, 3.152, 3.151, 3.16], "their_changes_from_the_crystal's_percent": [0.6, 0.2, 0.1, 0.4], "each_face's_anions_and_any_foreign_ones_inside": {"top": ["2 O on 2 cations at 1.97 Å, -1.21 e", "8 O on 3 cations at 2.14 Å, -1.33 e", "4 O on 4 cations at 2.19 Å, -1.36 e"], "bottom": ["2 O on 2 cations at 1.98 Å, -1.21 e", "8 O on 3 cations at 2.14 Å, -1.33 e", "4 O on 4 cations at 2.19 Å, -1.36 e"]}, "cell_A": [[13.452, 0.0, 0.0], [3.239, 6.537, 0.0], [0.0, 0.0, 29.1]], "fractional_positions": {"O": "0.8871 0.2192 0.7592; 0.3871 0.2192 0.7592; 0.0785 0.3517 0.7444; 0.5785 0.3517 0.7444; 0.8413 0.8679 0.7406; 0.3413 0.8679 0.7406; 0.6962 0.5282 0.7268; 0.1962 0.5282 0.7268; 0.0624 0.8924 0.7200; 0.5624 0.8924 0.7200; 0.3981 0.5397 0.6925; 0.8981 0.5397 0.6925; 0.6761 0.0635 0.6852; 0.1761 0.0635 0.6852; 0.8521 0.1892 0.6732; 0.3521 0.1892 0.6732; 0.0460 0.6050 0.6518; 0.5460 0.6050 0.6518; 0.2268 0.7176 0.6389; 0.7268 0.7176 0.6389; 0.0021 0.2439 0.6308; 0.5021 0.2439 0.6308; 0.3477 0.8881 0.6148; 0.8477 0.8881 0.6148; 0.2083 0.2667 0.5998; 0.7083 0.2667 0.5998; 0.0490 0.9131 0.5853; 0.5490 0.9131 0.5853; 0.8284 0.4400 0.5785; 0.3284 0.4400 0.5785; 0.0088 0.5561 0.5658; 0.5088 0.5561 0.5658; 0.1992 0.9606 0.5423; 0.6992 0.9606 0.5423; 0.3787 0.0882 0.5298; 0.8787 0.0882 0.5298; 0.1565 0.6128 0.5223; 0.6565 0.6128 0.5223; 0.9999 0.2583 0.5070; 0.4999 0.2583 0.5070; 0.3617 0.6322 0.4917; 0.8617 0.6322 0.4917; 0.2008 0.2828 0.4772; 0.7008 0.2828 0.4772; 0.9817 0.8050 0.4704; 0.4817 0.8050 0.4704; 0.1590 0.9284 0.4568; 0.6590 0.9284 0.4568; 0.3506 0.3298 0.4338; 0.8506 0.3298 0.4338; 0.5320 0.4530 0.4218; 0.0320 0.4530 0.4218; 0.3083 0.9816 0.4140; 0.8083 0.9816 0.4140; 0.1535 0.6237 0.3993; 0.6535 0.6237 0.3993; 0.5138 0.0014 0.3834; 0.0138 0.0014 0.3834; 0.3549 0.6506 0.3687; 0.8549 0.6506 0.3687; 0.1338 0.1747 0.3613; 0.6338 0.1747 0.3613; 0.3117 0.2861 0.3479; 0.8117 0.2861 0.3479; 0.5081 0.6921 0.3263; 0.0081 0.6921 0.3263; 0.6841 0.8273 0.3144; 0.1841 0.8273 0.3144; 0.4601 0.3533 0.3075; 0.9601 0.3533 0.3075; 0.3010 0.9942 0.2820; 0.8010 0.9942 0.2820; 0.6669 0.3549 0.2704; 0.1669 0.3549 0.2704; 0.5130 0.0274 0.2597; 0.0130 0.0274 0.2597; 0.2832 0.5370 0.2561; 0.7832 0.5370 0.2561; 0.4708 0.6669 0.2408; 0.9708 0.6669 0.2408", "Hf": "0.7594 0.2056 0.7279; 0.2594 0.2056 0.7279; 0.7369 0.7595 0.7093; 0.2369 0.7595 0.7093; 0.9079 0.5759 0.6201; 0.4079 0.5759 0.6201; 0.8862 0.1284 0.6049; 0.3862 0.1284 0.6049; 0.0592 0.9481 0.5114; 0.5592 0.9481 0.5114; 0.0380 0.4982 0.4969; 0.5380 0.4982 0.4969; 0.2106 0.3149 0.4039; 0.7106 0.3149 0.4039; 0.1923 0.8608 0.3877; 0.6923 0.8608 0.3877; 0.3663 0.6806 0.2906; 0.8663 0.6806 0.2906; 0.3425 0.2393 0.2808; 0.8425 0.2393 0.2808", "Zr": "0.0175 0.6504 0.7198; 0.5175 0.6504 0.7198; 0.9908 0.2094 0.7108; 0.4908 0.2094 0.7108; 0.1664 0.0332 0.6118; 0.6664 0.0332 0.6118; 0.1484 0.5777 0.5958; 0.6484 0.5777 0.5958; 0.3213 0.3954 0.5027; 0.8213 0.3954 0.5027; 0.2997 0.9451 0.4882; 0.7997 0.9451 0.4882; 0.9734 0.7644 0.3945; 0.4734 0.7644 0.3945; 0.4519 0.3163 0.3800; 0.9519 0.3163 0.3800; 0.6224 0.1311 0.2898; 0.1224 0.1311 0.2898; 0.5981 0.6817 0.2705; 0.0981 0.6817 0.2705"}}, "run_times": ["a crystal's r²SCAN+rVV10 relaxation in VASP, with steps from PET-MAD (12 atoms): 255 s on 16 vCPUs (AMD EPYC).", "a search of the faces with the learned potential PET-MAD, 4 runs (60 to 120 atoms): 226 to 1,520 s each on 16 vCPUs (AMD EPYC, Intel Xeon).", "a film's r²SCAN+rVV10 relaxation in VASP, with steps from PET-MAD (60 atoms): 659 s on 16 vCPUs (AMD EPYC).", "a film's r²SCAN+rVV10 relaxation in VASP, with steps from PET-MAD (120 atoms): 1,338 s on 32 vCPUs (AMD EPYC).", "relaxations with the learned potential PET-MAD (60 atoms): 37 s on 8 vCPUs (Intel Xeon).", "a film's single points in VASP, in r²SCAN+rVV10, r²SCAN, PBEsol and the LDA, with Bader's charges by critic2 (120 atoms): 1,981 s on 32 vCPUs (Intel Xeon).", "a film's one-shot HSE06 single point in VASP, after one in r²SCAN+rVV10 (120 atoms): 2,409 s on 32 vCPUs (AMD EPYC).", "a crystal's single points in VASP, in r²SCAN+rVV10, r²SCAN, PBEsol and the LDA, with Bader's charges by critic2 (24 atoms): 302 s on 8 vCPUs (AMD EPYC).", "a crystal's one-shot HSE06 single point in VASP, after one in r²SCAN+rVV10 (24 atoms): 278 s on 16 vCPUs (AMD EPYC).", "a crystal's single points in VASP, in r²SCAN+rVV10, r²SCAN, PBEsol and the LDA, with Bader's charges by critic2 (12 atoms): 322 s on 16 vCPUs (AMD EPYC).", "a crystal's one-shot HSE06 single point in VASP, after one in r²SCAN+rVV10 (12 atoms): 210 s on 8 vCPUs (AMD EPYC)."]}